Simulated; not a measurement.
{"formula": "SrIn2P2", "space_group": "R-3m", "property": "Seebeck coefficient against doping and temperature", "of": {"carriers": "holes"}, "method": {"name": "Boltzmann equation at a constant relaxation time, on r²SCAN's bands with spin–orbit coupling and without rVV10", "program": "The DFT code and BoltzTraP2 26.3.1", "known_error": "In our tests on 18 doped crystals with gaps under 1 eV in r²SCAN, it missed 76 measured coefficients by 24 μV/K in the median, and nine in ten by under 100. Our checks add no k-points between the lines that a note describes, so a value can occasionally be off by several times what they show, above all where many bands cross near an edge, as in a supercell."}, "notes": ["Each mass is that of one parabolic band with as many holes and the same conductivity or Seebeck coefficient. Those are of the holes alone, and count the undoped crystal's own among them.", "The values without an axis are for grains of all orientations side by side.", "While one sign of carrier conducts, the coefficient depends on how the relaxation time changes with energy, and not on its length. The second set of values has scattering in proportion to the density of states, which in doped crystals missed measurements by more, nearly always falling short, and sometimes had the wrong sign.", "The highest power factor is sought among the dopings of 10¹⁷ to 10²¹ per cm³ that give the coefficient the carriers' own sign, and leave the Fermi level within 0.5 eV of the gap.", "Doping only moves the Fermi level in the static crystal's bands, which is crude at 10²¹ per cm³. Phonon drag and polarons are left out, and whether the crystal can be so doped or so heated isn't calculated."], "caution": "Some of these results are doubtful; see the notes after them.", "structure": {"cell": {"a": 4.111, "c": 26.749}, "sites": [["Sr", "3a", 0, 0, 0], ["In", "6c", 0, 0, 0.4481], ["P", "6c", 0, 0, 0.2609]], "relaxed_in": "r²SCAN+rVV10", "starting_structure": "a calculated one from the Alexandria database"}, "values": {"net_doping_per_cm3": [1e+18, 1e+19, 1e+20, 1e+21], "seebeck_coefficient_microvolt_per_K": {"300 K": [331, 151, 45, null], "600 K": [426, 235, 88, null], "900 K": [439, 291, 126, null]}, "seebeck_coefficient_with_scattering_by_density_of_states_microvolt_per_K": {"300 K": [280, 106, 17, null], "600 K": [368, 178, 40, null], "900 K": [336, 227, 66, null]}, "seebeck_coefficient_by_axis_microvolt_per_K": {"a": {"300 K": [344, 164, 53, null], "600 K": [444, 253, 102, null], "900 K": [388, 312, 144, null]}, "c": {"300 K": [328, 148, 41, null], "600 K": [421, 230, 82, null], "900 K": [458, 284, 119, null]}}, "conductivity_over_relaxation_time_1e18_per_ohm_m_s": {"300 K": [0.15, 1.4, 10, null], "600 K": [0.13, 1.2, 9.6, null], "900 K": [0.12, 1.1, 9.0, null]}, "conductivity_over_relaxation_time_by_axis_1e18_per_ohm_m_s": {"a": {"300 K": [0.046, 0.45, 4.2, null], "600 K": [0.044, 0.44, 4.1, null], "900 K": [0.048, 0.42, 4.0, null]}, "c": {"300 K": [0.35, 3.2, 22, null], "600 K": [0.29, 2.7, 20, null], "900 K": [0.26, 2.4, 19, null]}}, "undoped_seebeck_coefficient_microvolt_per_K": {"600 K": -108, "900 K": -27}, "undoped_seebeck_coefficient_with_scattering_by_density_of_states_microvolt_per_K": {"600 K": -455, "900 K": -185}, "undoped_seebeck_coefficient_by_axis_microvolt_per_K": {"a": {"600 K": -455, "900 K": -352}, "c": {"600 K": 187, "900 K": 263}}, "undoped_conductivity_over_relaxation_time_1e18_per_ohm_m_s": {"600 K": 0.002, "900 K": 0.042}, "undoped_conductivity_over_relaxation_time_by_axis_1e18_per_ohm_m_s": {"a": {"600 K": 0.0014, "900 K": 0.03}, "c": {"600 K": 0.0032, "900 K": 0.067}}, "undoped_carriers_of_each_sign_per_cm3": {"600 K": 6500000000000000.0, "900 K": 2e+17}, "fermi_level_below_the_valence_band_top_eV": {"300 K": [-0.03, 0.04, 0.22, null], "600 K": [-0.13, 0.0, 0.21, null], "900 K": [-0.25, -0.06, 0.18, null]}, "conductivity_mass_in_electron_masses": {"300 K": [0.19, 0.21, 0.28, null], "600 K": [0.23, 0.23, 0.29, null], "900 K": [0.26, 0.26, 0.31, null]}, "seebeck_mass_in_electron_masses": {"300 K": [0.28, 0.29, 0.32, null], "600 K": [0.3, 0.3, 0.33, null], "900 K": [0.31, 0.32, 0.35, null]}, "highest_power_factor_over_relaxation_time_1e10_W_per_m_K2_s": {"300 K": 3.1, "600 K": 8.2, "900 K": 14}, "doping_at_that_power_factor_per_cm3": {"300 K": 1e+19, "600 K": 4e+19, "900 K": 8e+19}, "seebeck_coefficient_at_that_power_factor_microvolt_per_K": {"300 K": 139, "600 K": 142, "900 K": 140}, "gap_of_these_bands_eV": 0.72}, "ground_state": {"method": "r²SCAN+rVV10", "program": "dft", "energy_above_hull_meV_per_atom": 0, "magnetic_order": "none"}, "notes_on_the_results": {"notes": ["The undoped crystal's own electrons and holes change the coefficient by 10 μV/K or more up to 10¹⁸ per cm³ at 900 K, and the second set's often at heavier doping and lower temperature too. Those values hang on the gap, and on giving electrons and holes the same relaxation time. r²SCAN usually makes a gap too narrow. HSE06 gives these bands a gap of 0.95 eV.", "The bands have a gap of 0.72 eV, against a gap of 0.72 eV without spin–orbit coupling.", "Within 0.3 eV of their top, the valence bands have maxima at the zone-boundary point k = (0, 0, 1.5) (one valley). Here k is in the reciprocal axes of the conventional cell. Valleys with a barrier of under 15 meV between them count as one. Where two bands cross, the interpolation can make the crossing look like a valley.", "The sums count the calculated bands' states within 1.2 eV of the band edges, with BoltzTraP2's limit on the Fermi function's argument (fd._FD_XMAX) set to 60. For the second set, our script finds the mean squared velocity at each energy in bins of 0.005 meV, on up to eight randomly shifted k-meshes.", "BoltzTraP2 interpolated the bands from 974 k-points that symmetry leaves distinct, and misses further points near the edges by about 1 meV. The crystal's lattice planes lie up to 8.9 Å apart, so each k-point near a band edge was put on a line of 16 across the zone, at right angles to those planes. As a check, the sums were repeated with lines of half as many, and with a Fourier series that is smoother from one line to the next, each time with other random shifts. That changes the given tables of Seebeck coefficients and conductivities by 3% or less, with a coefficient's size taken as at least 86 μV/K and at most 500.", "The undoped values hang on the gap, and the coefficient above all on the assumption that electrons and holes have the same relaxation time. At 600 K they hold only for a perfect crystal, since a real one's defects can outnumber so few carriers. At 300 K so few carriers cross the gap that they aren't given.", "A null Seebeck coefficient at one doping is where the Fermi level would lie over 0.5 eV beyond the gap, which wasn't calculated.", "The remaining notes are on the crystal's structure and ground state.", "At its size, the gap in r²SCAN+rVV10 is typically 20 to 40% too narrow, by our tests, and can be under half the real one."]}, "run_times": {"this_property": ["r²SCAN single point, 2 runs (5 atoms): 5 s (100 k-points) and 7 s (392 k-points) on 4 vCPUs (AMD EPYC).", "r²SCAN single point with band energies, 2 runs (5 atoms, 242 k-points): 6 s (bands at 3 k-points) and 11 s (bands at 104 k-points) on 4 vCPUs (AMD EPYC).", "r²SCAN+SOC single point with band energies, 3 runs (5 atoms, 196 k-points): from 6 s (bands at 48 k-points) to 10 s (bands at 91 k-points) on 16 vCPUs (Intel Xeon), summing to 24 s.", "r²SCAN+SOC single point with band energies (5 atoms, 196 k-points, bands at 11 k-points): 11 s on 4 vCPUs (Intel Xeon).", "r²SCAN+SOC single point with band energies, 4 runs (5 atoms, 196 k-points): from 42 s to 1.7 min (both of those: bands at 204 k-points) on 4 vCPUs (Intel Xeon), summing to 5.1 min.", "BoltzTraP2, band interpolation and Boltzmann transport, 3 runs (5 atoms, 6 bands): from 44 s to 71 s (both of those: 974 irreducible k-points) on 4 vCPUs (AMD EPYC), summing to 2.7 min.", "BoltzTraP2, band interpolation and search for valleys (5 atoms, 6 bands, 165 irreducible k-points): 13 s on 4 vCPUs (AMD EPYC).", "Together these used 41 vCPU-minutes."]}}